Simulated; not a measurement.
{"formula": "Cu2CdSiTe4", "space_group": "I-42m", "property": "barrier to an ion's migration", "of": {"ion": "Cu", "charge": 1, "mechanism": "vacancy", "path": "the easiest"}, "method": {"name": "HSE06 in a supercell, on paths from nudged elastic bands in the learned potential PET-MAD", "program": "The DFT code, with UPET 0.3.1 and ASE 3.30 for the paths", "known_error": "In our tests on 21 barriers of charged defects in insulators, nearly all of them vacancies, HSE06 missed the measured one by 0.16 eV on average and was too low in 17, where r²SCAN missed by 0.13 eV."}, "notes": ["The barrier is the least energy, above the lowest form of one isolated vacancy, at which the hops that were found join into an endless path. The energy to make the vacancy, its binding to other defects, and zero-point motion are left out.", "The supercell has 64 atoms and repeats every 12.2 Å, with the crystal's lattice held. The vacancy is made by removing Cu⁺, against a uniform background charge, so no polaron goes with it. The lattice is r²SCAN+rVV10's, and HSE06's own could give another barrier. Nothing is added to HSE06 for the dispersion forces that the ground state's method has. The potential has no notion of charge, so its own energies may be those of another charge.", "The potential's own figures and the size corrections come from structures that the learned potential PET-MAD relaxed and DFT didn't. The potential was trained on r²SCAN, and has no notion of charge.", "Each energy has its own size correction, for the strain between the defect and its periodic copies, which the potential finds in a cell of 320 atoms.", "HSE06 samples the supercell's whole zone with a mesh of 4 k-points.", "The search follows a limited number of forms and hops, and can miss a lower path.", "Fixed settings of the search for hops, unless a run says otherwise: BFGS relaxes the defect's forms to 0.015 eV/Å or for 150 steps, whichever comes first. Each hop is first relaxed halfway along, in up to 5 of the roomiest ways past the atoms in between. Only hops that may bear on a barrier, and a few more, get a band, by one of those ways. Another way gets one only if its middle lies below that band's top, so a lower way can be missed. A band starts with 5 to 9 images between its ends, and has springs of 1 eV/Å² and the improved tangent. FIRE moves it to 0.3 eV/Å or for 25 steps, and then, with its top image climbing and looser limits for the others, to 0.04 eV/Å or for 80 steps. A band that passes a resting place is split there. A top image that hasn't settled is then moved on its own, by BFGS. A hop is given up if its ends relax to other places, if over 0.12 eV/Å is left on its top image, or if an atom jumps over 2.2 Å between images. In a larger cell BFGS relaxes each form and saddle to 0.01 eV/Å or for 110 steps, with a saddle kept from moving along its unstable mode, or along its band if none is found. It counts as lost there if its fastest atom's distance to one of its 4 nearest neighbours changes by over 0.3 Å. Any band still running 120 minutes into the search is stopped, and so is any relaxation at 180 minutes.", "Fixed settings of the denser bands in PET-MAD: up to 12 hops that still have no saddle, and may decide the easiest path or the barrier that was asked for, get such bands from two starts, and keep the lower. Those have 7 to 35 images between their ends, whatever number the run has set, and springs of 5 eV/Å². FIRE moves them whole for up to 250 steps, and only then do their top images climb, by BFGS. They are given up 220 minutes into the search, and in this potential the search's other two limits on time are 180 minutes longer than usual.", "Fixed settings of DFT's correction of a hop: it takes up to 10 quasi-Newton steps, which start from the potential's force constants and move no atom over 0.2 Å. They end once the next is predicted to change the energy by under 0.02 eV, or 0.06 after the last that is allowed, and that change is added. A saddle whose first forces reach 0.15 eV/Å (rms) is also tested by a step off it, if any step is left. HSE06 takes its own such steps after the semilocal functional's, from that one's geometry and force constants wherever it has settled the cell.", "The values leave out spin–orbit coupling.", "The remaining notes are on the crystal's structure and ground state.", "r²SCAN+rVV10 puts Cu's and Ag's filled d levels too high, so such a compound's gap is typically 0.6 to 1.1 eV too narrow, and can close.", "With spin–orbit coupling a gap in r²SCAN+rVV10 is usually too narrow, so it needn't be nearer the real one than the gap without."], "caution": "Some of these results are doubtful; see the notes after them.", "values": {"barrier_eV": 0.83, "path_crosses_the_crystal": "along c", "hops_calculated_in_DFT": [{"between": "two Cu sites", "length_Å": 5.89, "direction": "along c", "saddle_above_the_lowest_form_eV": 0.83}], "neighbours_of_the_moving_ion": {"at_the_limiting_saddle": "3 Te at 2.52 to 2.86 Å and 1 Cd at 2.72 Å", "nearest_other_atom_there": "Si at 2.91 Å", "nearest_Te_there_had_they_not_moved": "2.40 to 3.01 Å", "nearest_Te_when_it_is_on_its_lattice_site": "4 at 2.56 Å"}, "size_correction_in_the_barrier_eV": -0.02, "by_the_learned_potential_alone": {"barrier_eV": 0.89, "energies_along_the_limiting_hop_without_size_correction_eV": [0.0, 0.2, 0.65, 0.91, 0.88, 0.8, 0.88, 0.91, 0.7, 0.28, 0.0], "limiting_hop_bows_by_Å": 1.0}}, "structure": {"cell": {"a": 6.116, "c": 11.785}, "sites": [["Cu", "4d", 0, 0.5, 0.25], ["Cd", "2a", 0, 0, 0], ["Si", "2b", 0, 0, 0.5], ["Te", "8i", 0.2299, 0.2299, 0.3652]], "relaxed_in": "r²SCAN+rVV10", "starting_structure": "a calculated one from the Materials Project"}, "ground_state": {"method": "r²SCAN+rVV10", "program": "dft", "energy_above_hull_meV_per_atom": 8, "magnetic_order": "none"}, "notes_on_the_results": {"notes": ["The search tries no hop longer than 6.3 Å, and the 0.83 eV hop is nearly that long, so it may have missed a lower path.", "In the potential, and before any correction for the cell's size, the limiting hop has a resting place on the way, 0.11 eV below the saddle.", "For comparison, r²SCAN+rVV10 by the DFT code puts the limiting saddle 0.82 eV above the same form of the vacancy, with the same correction for the cell's size, where HSE06 has 0.83. r²SCAN+rVV10's forces were already small for the vacancy and the saddle, which it left as the potential had relaxed them.", "On the vacancy as the potential had relaxed it, HSE06 found forces of 0.22 eV/Å (rms), and took 1 step, which moved atoms by up to 0.03 Å. On the saddle as the potential had relaxed it, HSE06 found forces of 0.22 eV/Å (rms), and took 1 step, which moved atoms by up to 0.05 Å.", "Of 3 candidate hops, the potential has a finished band for each. With no correction for the cell's size, it has the limiting hop's top at 0.91 eV. The lowest hops that this calculation left to the potential are one of 4.32 Å along ⟨110⟩, with its top at 1.12 eV; one of 6.12 Å along a, at 1.28 eV.", "HSE06's barrier was sought only for the easiest path. In the semilocal functional, the easiest path takes 0.82 eV, and joining hops into one network in all three directions takes 1.00 eV, by a calculation that rests partly on structures which only the potential relaxed.", "In the supercell the potential has 0.91 eV for the saddle that limits its own easiest path, and on the same structures, with no atom moved, a second potential, PET-OMat, has 0.78 eV."]}, "run_times": {"this_property": ["HSE06 single point (8 atoms, 75 k-points): 30 s on 16 vCPUs (AMD EPYC).", "HSE06 single point, 5 runs (63 atoms, 4 k-points, charged cell): 85 to 98 s each on 32 vCPUs (AMD EPYC), summing to 7.5 min.", "The learned potential PET-MAD, relaxations and nudged elastic bands for a vacancy's hops, then single points of the smaller cell in PET-OMat (63 atoms, at least 3 paths, minima and saddles relaxed again with 319 atoms): 4.5 min on 16 vCPUs (AMD EPYC).", "The learned potential PET-MAD, finite-difference Hessian to precondition DFT's steps, 2 runs (63 atoms): 33 to 35 s each on 4 vCPUs (Intel Xeon).", "r²SCAN+rVV10 single point, 2 runs (63 atoms, 4 k-points, charged cell): 20 to 29 s each on 16 vCPUs (AMD EPYC).", "Together these used 5.6 vCPU-hours."]}}